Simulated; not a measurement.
{"formula": "MnB", "space_group": "I4_1/amd", "property": "electric field gradients and quadrupole couplings", "method": {"name": "r²SCAN", "program": "dft", "known_error": "In our tests on 74 crystals, none a known magnet or with a U, 83 quadrupole couplings lay typically 10% from the measured ones, but small ones can be far off, and in four salts with nearly degenerate d orbitals Fe's Mössbauer splittings were mostly 1.6 to 3 times too large."}, "notes": ["The gradients are for atoms at rest. Vzz is the tensor's principal value of largest size. A coupling is the size of eQVzz/h, for the isotope's tabulated quadrupole moment Q (Stone, IAEA, INDC(NDS)-0833, 2021).", "The gradients are those of the magnetic state, whose order, uneven filling of the orbitals or slight distortion can give a site a gradient or an asymmetry that the structure's symmetry forbids. Where it makes a site's atoms differ, the largest is given. An NQR line leaves out the hyperfine field of that order, which would split it.", "The remaining notes are on the crystal's structure and ground state.", "r²SCAN can give a metal moments that are too large, or that the real one lacks, and can choose the wrong order."], "caution": "Some of these results are doubtful; see the notes after them.", "values": {"sites": {"Mn": {"Vzz_1e21_V_per_m2": 1.61, "asymmetry": 0.69, "isotope": "55Mn", "quadrupole_coupling_size_MHz": 12.8, "highest_NQR_line_MHz": 3.57}, "B": {"Vzz_1e21_V_per_m2": 0.08, "asymmetry": 0.84, "Vzz_axis": "at right angles to c", "isotope": "11B", "quadrupole_coupling_size_MHz": 0.079, "highest_NQR_line_MHz": 0.044}}}, "structure": {"origin_choice": 2, "cell": {"a": 2.962, "c": 15.304}, "sites": [["Mn", "8e", 0, 0.25, 0.0723], ["B", "8e", 0, 0.25, 0.2159]], "relaxed_in": "r²SCAN", "starting_structure": "a guess, made by putting other elements into another crystal's structure, and relaxing or resizing it with learned potentials"}, "ground_state": {"method": "r²SCAN", "program": "dft", "energy_above_hull_meV_per_atom": 12, "magnetic_order": "ferromagnetic"}, "notes_on_the_results": {"notes": ["By Löwdin's projections, B's p orbital along the axis of Vzz holds 0.87 electrons, and the two across it 0.95 each on average. These counts move charge from anions to cations, so they compare only between sites with like neighbours, and to about 0.03 electron. In our tests an imbalance of under 0.2 electron followed the gradient poorly.", "At Mn, a coarser mesh of k-points may change the gradient by up to a quarter, or by 0.04 × 10²¹ V/m² where it is small.", "Where the asymmetry is near 1, Vzz's sign and axis say little.", "The remaining notes are on the crystal's structure and ground state.", "The crystal lies 12 meV per atom above another structure of this formula, a measured one (COD 4003013) in space group Pnma."]}, "run_times": {"this_property": ["r²SCAN single point with electric field gradients, 2 runs (8 atoms, spin-polarised): 17 s (2,700 k-points) and 38 s (6,400 k-points) on 16 vCPUs (AMD EPYC).", "r²SCAN single point (8 atoms, 1,600 k-points, spin-polarised): 45 s on 4 vCPUs (AMD EPYC).", "Together these used 18 vCPU-minutes."]}}